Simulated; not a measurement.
{"formula": "Cu2MgSnS4", "space_group": "I-42m", "property": "point defect", "of": {"defect": "Al on Mg's site"}, "method": {"name": "DD-RSH-CAM supercell at one k-point, with the atoms held where r²SCAN left them after a search in PBEsol, and corrected for its size", "program": "VASP 6.6.1, with our DFT code for the band gap and the permittivities, and pydefect 0.10.1 for the correction", "known_error": "Seventeen donors' levels were 0.19 eV from measured ones on average, but the six deeper than 0.1 eV were 0.4 off and the worst 1.7."}, "notes": ["Charges from +1 to −1 were calculated, in a supercell of 48 atoms whose images lie 10.3 Å apart. There, at one mean-value k-point, away from Γ, VASP relaxed eleven defect structures with PBEsol, and then, with r²SCAN, the best at each charge that the defect held. A relaxation stops, often at its first step in the second functional, once it is predicted to gain under 4 meV more in the first or 8 meV in the second, and that gain is counted. One that runs out of steps may have up to 50 meV left. The size correction (after Kumagai and Oba) uses a static permittivity of 9.9 to 10.2 by axis.", "Only the nearest neighbours are listed, so longer bonds may be left out.", "The remaining notes are on the crystal's structure and ground state.", "r²SCAN puts Cu's and Ag's filled d levels too high, so such a compound's gap is typically 0.6 to 1.1 eV too narrow, and can close."], "caution": "Some of these results are doubtful; see the notes after them.", "structure": {"cell": {"a": 5.523, "c": 10.813}, "sites": [["Cu", "4d", 0, 0.5, 0.25], ["Mg", "2a", 0, 0, 0], ["Sn", "2b", 0, 0, 0.5], ["S", "8i", 0.2484, 0.2484, 0.3641]], "relaxed_in": "r²SCAN", "starting_structure": "a calculated one, made by putting other elements into a structure from the Materials Project or the Crystallography Open Database and relaxing it with the learned potential PET-OMat"}, "values": {"host_band_gap_eV": 2.07, "stable_charges": [1, 0], "further_charges_may_be_stable": true, "transition_levels": [{"charges": "+1/0", "above_valence_band_eV": null, "below_conduction_band_eV": null}]}, "ground_state": {"method": "r²SCAN", "program": "our DFT code", "energy_above_hull_meV_per_atom": 19, "magnetic_order": "none"}, "notes_on_the_results": {"notes": ["VASP then ran DD-RSH-CAM on three of the defect's structures and on the perfect cell, with the atoms held. Those are the states that were stable in r²SCAN or might become so, and the hybrid hasn't tested any other charge. The valence-band top is the perfect cell's highest level, moved by r²SCAN's step from its k-point to the true top, and the gap of 2.1 eV is DD-RSH-CAM's by our DFT code. These values leave out spin–orbit coupling, which narrows the ground state's gap by 0.03 eV. DD-RSH-CAM's share of exact exchange falls from 100% at short range to 13% at long range, which is the inverse of the crystal's electronic permittivity, and is half way between at 0.4 Å. In our tests DD-RSH-CAM gives Cu₂O its measured gap, but makes those of CuCl, CuBr and CuI 0.5 to 0.8 eV too wide.", "As the Fermi level rises through the gap, the defect's charge goes from +1 to 0. (+1/0) isn't settled: at a charge of 0, the search for a trapped electron found only one that has at most a quarter of its orbital on any one atom, and whose depth this method can't give. It isn't known whether the defect can turn negative.", "Counting from the valence-band top, the study from r²SCAN's energies, in HSE06's gap of 1.5 eV, has (+1/0) not settled.", "At a charge of +1, it has 4 S at 2.31 Å, where Mg had 4 S at 2.45 Å.", "These further numbers aren't settled. By DD-RSH-CAM's own states, at +1, 0 and −1, (+1/0) lies 0.01 eV inside the conduction band."]}, "run_times": {"this_property": ["Our DFT code, r²SCAN DFPT permittivity and Born charges with their ground state (8 atoms, 245 k-points, 980-point k-mesh for the density and further k-points of its own for the field's response): 71 s on 16 vCPUs (AMD EPYC).", "Our DFT code, RPA@r²SCAN dielectric matrix at one q-point with its ground state (8 atoms, 4 k-points, 688 empty bands, 150 eV screening cutoff): 12 s on 16 vCPUs (AMD EPYC).", "Our DFT code, DD-RSH-CAM single point (8 atoms, 5×5×5 k-mesh): 52 s on 16 vCPUs (AMD EPYC).", "Our DFT code, DD-RSH-CAM's screened stand-in single point with band energies (8 atoms, 5×5×5 k-mesh, bands at 1 k-point): 72 s on 16 vCPUs (AMD EPYC).", "Our DFT code, HSE06 single point with band energies (8 atoms, 5×5×5 k-mesh, bands at 1 k-point): 47 s on 16 vCPUs (AMD EPYC).", "Our DFT code, r²SCAN single point with band energies (8 atoms, 147 k-points, bands at 4 k-points): 9 s on 4 vCPUs (AMD EPYC).", "Our DFT code, r²SCAN DFPT Γ-point phonons, permittivity and Born charges with their ground state (8 atoms, 245 k-points, 980-point k-mesh for the density and further k-points of its own for the field's response): 80 s on 16 vCPUs (AMD EPYC).", "pydefect, finite-size charge corrections, 15 runs: 2 to 3 s each on 4 vCPUs, summing to 32 s.", "Its runs, timed or not, include those on the perfect crystal, and the semilocal search for the defect's structures."]}}